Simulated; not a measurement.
{"formula": "La2MgAg", "space_group": "P4/mmm", "property": "plasma frequency and Fermi velocity", "method": {"name": "r²SCAN", "program": "The DFT code and BoltzTraP2 26.3.1", "known_error": "In our tests on 28 metals, its plasma frequencies missed the measured ones by 13% in the median and were mostly too high, most of all in the magnets Fe and FeSn, at 1.7 and 2.6 times the measured."}, "notes": ["BoltzTraP2 interpolated the bands from 180 irreducible k-points. The sums over the Fermi surface are at 300 K, without spin–orbit coupling. The plasma frequency is Drude's, unscreened. All electrons are taken to have one mean free path λ, which isn't calculated. Correlations that make electrons heavier are left out.", "These are the figures of the magnetic order that is given, and can change much with that order."], "caution": "The crystal's structure or ground state is in some doubt; see the notes after the results.", "values": {"plasma_frequency_eV": 3.64, "rms_fermi_velocity_1e5_m_per_s": 3.86, "resistivity_times_mean_free_path_1e-16_ohm_m2": 15.6, "lowest_plasma_frequency_eV": 3.51, "highest_plasma_frequency_eV": 3.71, "resistivity_times_mean_free_path_along_best_axis_1e-16_ohm_m2": 14.8, "resistivity_times_mean_free_path_along_worst_axis_1e-16_ohm_m2": 17.6, "spin_polarisation_of_current_percent": -15}, "structure": {"cell": {"a": 5.482, "c": 3.93}, "sites": [["La", "2e", 0, 0.5, 0.5], ["Mg", "1a", 0, 0, 0], ["Ag", "1c", 0.5, 0.5, 0]], "relaxed_in": "r²SCAN", "starting_structure": "a calculated one from the Alexandria database"}, "ground_state": {"method": "r²SCAN", "program": "dft", "energy_above_hull_meV_per_atom": 55, "magnetic_order": "ferromagnetic", "kind_of_order_is_decided_in_this_method": false}, "notes_on_the_results": {"notes": ["The plasma frequency is 3.71 eV in the ab plane and 3.51 along c, with a root mean square of 3.64.", "The resistivity times λ is 14.8 × 10⁻¹⁶ Ω m² in the ab plane and 17.6 along c, with a harmonic mean of 15.6.", "The mean plasma frequency is 2.37 eV for the majority spin and 2.76 eV for the minority spin, which add in squares. In these sums the two spins have 0.59 and 0.42 states per eV and atom, with root-mean-square velocities of 3.30 and 4.54 × 10⁵ m/s. With one relaxation time, the current's spin polarisation is 15%, in favour of the minority spin.", "The remaining notes are on the crystal's structure and ground state.", "Another structure of this formula, one from Alexandria in space group P4/mmm too but with its atoms arranged differently, lies 36 meV per atom below the crystal.", "The magnetic order is undecided, since the lowest states are too close to rank with confidence. DFT often gives a metal weak moments that the real one lacks, so this one's may not be real."]}, "run_times": {"this_property": ["r²SCAN single point with band energies, 3 runs (4 atoms, 1,782 k-points, spin-polarised): from 12 s (bands at 180 k-points) to 23 s (bands at 320 k-points) on 16 vCPUs (Intel Xeon), summing to 58 s.", "BoltzTraP2, band interpolation and Boltzmann transport, 2 runs (4 atoms, 10 bands): 8 s (70 irreducible k-points) and 10 s (180 irreducible k-points) on 4 vCPUs (Intel Xeon).", "Together these used 17 vCPU-minutes."]}}